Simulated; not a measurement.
{"formula": "CaMoO3", "space_group": "C2/c", "property": "orbital make-up of the electronic states", "method": {"name": "r²SCAN+U (U = 2.7 eV on Mo), with Löwdin's projections of the states", "program": "our DFT code", "known_error": "In our tests on eleven compounds of Cr to Ni, VASP's U, which acts on other orbitals than our DFT code's, gave the d states 1 to 9 points more of the valence edge, in one made the lowest empty state another band's, and moved the d states' centre up by up to 0.4 eV and the anion's p down by up to 0.6 in the five where those were compared, while another choice of orbitals often changes a share by 10 to 60% of itself."}, "notes": ["Our DFT code projects the states on free atoms' orbitals, made orthogonal by Löwdin's method, and our own script averages over energy, so counts and shares are approximate.", "A shell's centre is the mean energy of the middle 80% of its filled states, over all its element's atoms, and its marks are the means around their 10% and 90% points. Its count includes its share of the bonds, so a formally empty shell has one too.", "What a shell has below the lowest energy that is counted, as in the 2s bands of N, O and F, is left out, so its count can be short.", "Energies are from the valence-band top, and states are counted down to −12 eV. A shell may have gaps between its marks, so its centre is a mean and needn't be a level. Weight in a distant band can pull a mark far out, and the centre too.", "The U lowers the filled states of the shell that it acts on and raises the empty ones, so these figures depend on its size.", "The shares of the highest filled and the lowest empty state are means over any states that are degenerate with them. Those within 0.3 eV can differ, since a flatter band nearby can outweigh that state.", "The rest of the states lies in shells that aren't named, such as most elements' outer s, or in no orbital, as between the atoms. Most metals' empty p shells aren't projected on, so their neighbours' counts and shares take in part of that weight.", "The empty d shell of Ca is projected on for the shares, and not for the counts.", "The d shell of Ca is wide enough to take in part of the neighbours' states, so its weight in the filled states can be too high.", "The remaining notes are on the crystal's structure and ground state.", "The gap in r²SCAN+U may be too narrow, but a U on Mo or W can also open a gap in a crystal that is really a metal.", "r²SCAN+U can choose the wrong magnetic order, or give one to a crystal that really has none."], "caution": "The crystal's structure or ground state is in some doubt; see the notes after the results.", "structure": {"cell": {"a": 9.697, "b": 5.569, "c": 9.579, "beta": 109.68}, "sites": [["Ca", "8f", 0.1344, 0.2243, 0.6333], ["Mo", "4c", 0.25, 0.25, 0], ["Mo", "4e", 0, 0.2577, 0.25], ["O", "8f", 0.076, 0.2369, 0.0687], ["O", "8f", 0.1538, 0.4792, 0.8507], ["O", "8f", 0.1641, 0.0117, 0.3524]], "relaxed_in": "r²SCAN+U (U = 2.7 eV on Mo)", "starting_structure": "a calculated one from the Alexandria database"}, "values": {"filled_shells": {"Mo 4d": {"electrons_per_atom": 3.8, "centre_eV": -4.1, "lower_mark_eV": -6.7, "upper_mark_eV": -0.4}, "O 2p": {"electrons_per_atom": 5.1, "centre_eV": -4.14, "lower_mark_eV": -6.3, "upper_mark_eV": -2.2}}, "shares_within_0.3_eV_of_the_valence_band_top_percent": {"Mo 4d": 53, "O 2p": 41, "Ca 3d": 2, "the rest": 3}, "shares_within_0.3_eV_of_the_conduction_band_bottom_percent": {"Mo 4d": 65, "O 2p": 28, "Ca 3d": 3, "the rest": 5}, "shares_of_the_highest_filled_state_percent": {"Mo 4d": 52, "O 2p": 43, "Ca 3d": 2, "the rest": 2}, "shares_of_the_lowest_empty_state_percent": {"Mo 4d": 67, "O 2p": 25, "Ca 3d": 3, "the rest": 6}}, "ground_state": {"method": "r²SCAN+U", "program": "our DFT code", "energy_above_hull_meV_per_atom": 31, "magnetic_order": "antiferromagnetic"}, "notes_on_the_results": {"notes": ["The remaining notes are on the crystal's structure and ground state.", "Started from a learned potential's guess instead, DFT relaxes the crystal into another form, with space group C2/c and 12.14 Å³ per atom, which is 4 meV per atom lower.", "The crystal lies 31 meV per atom above another structure of this formula, one from the Materials Project in space group P2_1/c.", "In its magnetic order, a distortion shifts atoms by up to 0.02 Å, which is averaged out in the structure that is given.", "The electrons with a U may settle in several states, and this is the lowest that a search found in this cell."]}, "run_times": {"this_property": ["Our DFT code, r²SCAN+U single point with density of states, 2 runs (40 atoms, 45 k-points, 360-point k-mesh for the density of states, spin-polarised): 7.1 to 7.8 min each on 16 vCPUs (AMD EPYC).", "Of these, the runs added for the analysis of the shells (methods run: r²SCAN+U) used 1.9 vCPU-hours.", "Of these, the runs added for the analysis of the band edges (methods run: r²SCAN+U) used 2.1 vCPU-hours.", "A calculation may also rest on runs that weren't added for it."]}}